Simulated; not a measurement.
{"formula": "C7H3Cl2N", "space_group": "C2/m", "property": "refractive index and optical absorption", "method": {"name": "r²SCAN+rVV10 by independent particles, moved to HSE06's gap, without excitons, local fields, phonons or spin–orbit coupling", "program": "dft", "known_error": "In our tests on three crystals of molecules or rare-gas atoms the refractive index was 6 to 9% too high, partly because their relaxed cells are denser than the measured ones."}, "notes": ["Local fields, which are strong in a molecule or a molecular ion, would lower the index most along its bonds, and can halve the birefringence.", "The onsets rest on HSE06's gap, which is too narrow in such crystals, and leave out excitons, which lower a real edge and so take back much of that error, or reverse it. In our two tests, that gap lay 0.3 and 0.4 eV above the measured edge of absorption.", "Coordinates of k are in the reciprocal axes of the conventional cell.", "The remaining notes are on the crystal's structure and ground state.", "In a crystal of molecules, the gap in r²SCAN+rVV10 was typically 35 to 45% narrower than by G₀W₀ in our tests."], "structure": {"cell": {"a": 17.845, "b": 20.435, "c": 3.731, "beta": 101.47}, "sites": [["C", "4g", 0, 0.1117, 0], ["C", "4g", 0, 0.2481, 0], ["C", "4g", 0, 0.3174, 0], ["C", "4i", 0.1771, 0, 0.5784], ["C", "4i", 0.2502, 0, 0.4851], ["C", "4i", 0.3936, 0, 0.2943], ["C", "8j", 0.0628, 0.145, 0.9236], ["C", "8j", 0.0626, 0.2127, 0.9242], ["C", "8j", 0.1412, 0.4407, 0.6564], ["C", "8j", 0.2123, 0.441, 0.561], ["H", "4g", 0, 0.0587, 0], ["H", "4i", 0.4488, 0, 0.2151], ["H", "8j", 0.1111, 0.1187, 0.8609], ["H", "8j", 0.1133, 0.3949, 0.6914], ["N", "4g", 0, 0.3741, 0], ["N", "4i", 0.1174, 0, 0.6559], ["Cl", "8j", 0.1399, 0.2553, 0.8301], ["Cl", "8j", 0.2443, 0.1318, 0.5113]], "relaxed_in": "r²SCAN+rVV10", "starting_structure": "a measured one from the Crystallography Open Database"}, "values": {"refractive_index_at_long_wavelengths": 1.85, "electronic_permittivity": 3.42, "refractive_index_at_589_nm": 1.91, "refractive_index_at_589_nm_by_polarisation": {"at 26° from c": 1.54, "along b": 2.07, "at 15° from a": 2.07}, "birefringence_at_long_wavelengths": 0.465, "birefringence_at_589_nm": 0.525, "abbe_number": 20, "onset_of_direct_absorption_at_1_per_μm_eV": 4.27, "onset_above_band_gap_eV": 0.15, "onset_of_direct_absorption_at_10_per_μm_eV": 4.35, "direct_absorption_at_589_nm_per_μm": 0, "efficiency_of_an_ideal_solar_cell_0.5_μm_thick_by_direct_absorption_percent": 0.0}, "ground_state": {"method": "r²SCAN+rVV10", "program": "dft", "energy_above_hull_meV_per_atom": 321, "magnetic_order": "none"}, "notes_on_the_results": {"notes": ["Every transition is moved up by 0.78 eV, which makes the least direct gap 4.27 eV, as in HSE06. The band gap in HSE06 is 4.12 eV, and without phonons nothing is absorbed between the two.", "The transition across r²SCAN+rVV10's least direct gap, at the zone-boundary point k = (0, 1, 0), is weak: its Kane energy 2|p|²/m is 0.56 eV, as a mean over polarisations. The first transition at that point whose mean Kane energy is 1 eV or more lies 0.61 eV higher. But absorption is strong just above that gap, so the transition across the least direct gap doesn't describe the edge.", "Some polarisation reaches 1 per μm at 4.27 eV, and at 4.67 eV all of them do, a spread of 0.40 eV. The first polarisation lies along b and the last nearly perpendicular to the ab plane, 90° apart.", "Up to 11 eV, the mean ε₂, smoothed by 0.1 eV, has 5 peaks, of which the lowest in energy and the most prominent are 7.3 at 5.0 eV, 4.5 at 5.7 eV, 2.9 at 9.1 eV and 2.1 at 10.0 eV.", "The remaining notes are on the crystal's structure and ground state.", "Its volume ends 5% smaller than in the measured structure from which it began. The calculation leaves out thermal and zero-point expansion."]}, "run_times": {"this_property": ["HSE06 single point with band energies (52 atoms, 12 k-points, bands at 3 k-points): 37 s on 32 vCPUs (Intel Xeon).", "r²SCAN+rVV10 single point with independent-particle optics (52 atoms, 28 k-points, 247 bands, k·p interpolation between the k-points): 37 s on 16 vCPUs (AMD EPYC).", "r²SCAN+rVV10 single point with independent-particle optics (52 atoms, 28 k-points, 1 k-point for the optics, 79 empty bands): 36 s on 16 vCPUs (Intel Xeon).", "Together these used 39 vCPU-minutes."]}}